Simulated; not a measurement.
{"material": "amorphous Sb₂₅Se₅₄Te₂₁", "nominal_atomic_percent": {"Sb": 25.0, "Se": 54.0, "Te": 21.0}, "how_its_cells_were_made": "A learned potential (a NEP) cooled 6 melts of about 100 atoms (starting temperature 1200 K) at 0.7 K/ps, under 0.3 GPa, and another, PET-MAD, annealed them. VASP, in r²SCAN+rVV10 without spin, then relaxed each glass's atoms and volume at 0 K. The melts were cooled under a load, which was chosen to bring six trial glasses near their measured densities. So fast a quench leaves more disorder than a real glass has, and the composition may really crystallise or unmix.", "cell": "Number 4 of 6. One cell's values scatter about the glass's.", "atoms_in_the_cell": {"Sb": 26, "Se": 56, "Te": 22}, "structure": {"method": "A learned potential's quench, last relaxed in r²SCAN+rVV10 by our DFT code.", "cubic_cell_side_angstrom": 14.789, "positions_angstrom": {"Sb": [[4.15, 7.45, 1.16], [1.44, 1.79, 11.38], [12.14, 1.33, 10.42], [6.74, 7.43, 7.02], [5.0, 3.85, 0.34], [14.37, 13.2, 2.25], [11.91, 1.29, 6.33], [13.78, 5.31, 0.33], [8.6, 1.72, 12.5], [0.77, 2.14, 7.49], [3.51, 4.78, 8.32], [10.58, 6.41, 5.98], [11.02, 4.47, 3.09], [8.03, 8.26, 1.24], [5.76, 11.99, 8.44], [4.87, 10.43, 4.68], [0.62, 6.83, 9.61], [8.03, 1.69, 1.8], [6.63, 9.62, 11.47], [11.83, 12.69, 13.39], [1.32, 10.74, 7.16], [12.01, 1.57, 14.54], [12.93, 9.57, 8.76], [1.36, 10.16, 3.22], [8.04, 0.08, 6.4], [14.24, 2.21, 3.38]], "Se": [[5.35, 2.18, 2.38], [2.58, 4.74, 1.03], [11.18, 5.31, 0.63], [1.49, 0.45, 1.34], [1.02, 7.54, 6.62], [12.83, 11.08, 3.36], [13.29, 14.78, 12.68], [2.61, 1.22, 9.15], [10.03, 8.23, 7.79], [3.79, 1.51, 13.91], [14.09, 14.59, 4.46], [4.51, 6.17, 6.3], [4.22, 10.26, 10.7], [6.22, 13.77, 11.71], [10.09, 14.1, 7.76], [6.17, 5.9, 1.82], [13.56, 8.09, 6.53], [6.74, 8.5, 4.62], [11.63, 11.76, 10.71], [9.41, 14.68, 14.06], [13.96, 11.21, 14.08], [2.23, 12.82, 8.44], [8.2, 3.34, 14.6], [10.88, 3.02, 12.03], [12.15, 14.0, 1.18], [2.68, 11.44, 1.3], [9.45, 13.7, 3.55], [13.63, 11.71, 7.45], [8.81, 7.48, 13.58], [8.17, 5.44, 6.14], [7.64, 10.33, 9.19], [4.42, 10.02, 7.23], [10.74, 2.84, 8.26], [3.21, 8.53, 4.06], [12.11, 4.82, 8.5], [13.77, 0.22, 7.83], [2.89, 4.01, 11.74], [1.14, 8.25, 0.58], [0.48, 9.42, 9.96], [11.64, 2.0, 2.73], [5.87, 9.61, 1.01], [3.21, 7.0, 9.67], [0.42, 6.1, 12.17], [14.13, 3.08, 10.44], [13.41, 3.35, 5.63], [1.95, 12.06, 4.89], [2.2, 1.07, 5.49], [7.03, 12.45, 6.17], [12.23, 8.26, 12.47], [4.29, 7.09, 13.29], [8.55, 3.68, 3.38], [6.8, 0.74, 8.64], [14.39, 2.78, 14.76], [6.69, 6.58, 10.35], [1.22, 5.02, 6.85], [10.51, 8.21, 4.05]], "Te": [[14.22, 5.88, 3.07], [5.2, 2.83, 11.53], [5.1, 4.09, 4.39], [10.78, 6.6, 9.72], [1.88, 8.13, 13.0], [3.36, 13.79, 2.18], [8.38, 14.09, 10.09], [11.28, 12.17, 4.99], [5.15, 14.3, 14.56], [4.48, 2.02, 6.17], [10.33, 9.74, 11.57], [3.52, 10.98, 13.07], [7.29, 5.64, 12.73], [6.59, 4.16, 9.4], [9.19, 10.11, 5.12], [7.51, 11.95, 12.99], [7.68, 12.22, 2.5], [2.31, 13.37, 12.4], [9.56, 10.8, 0.91], [12.46, 9.29, 0.02], [0.54, 12.87, 10.38], [2.05, 4.81, 3.6]]}}, "density": {"method": "The volume that VASP's r²SCAN+rVV10 gave after the learned potential's quench.", "known_error": "It was about 4% under the measured density in 32 chalcogenide glasses and films.", "g_per_cm3": 5.34}, "thermal_conductivity": {"method": "Calculated by the harmonic theory of Allen and Feldman, in r²SCAN+rVV10 without spin, by our plane-wave PAW DFT code. That relaxed the cell's atoms again at its volume, to 0.003 eV/Å, and found its force constants by perturbation theory, at 300 eV and Γ. They were interpolated to 4×4×4 wavevectors, with the long-ranged forces of the Born charges. A mode's diffusivity sums its couplings to the others by the heat flux, and we gave that sum's delta function a Gaussian's standard deviation of 0.3 meV, which is four spacings of the lower half of the modes. The modes have Bose–Einstein statistics, and the structure is frozen at every temperature. Anharmonicity, the long free paths of sound waves, any electrons' heat and a film's interfaces are left out.", "known_error": "It usually reads low, and it failed its check on changes. For about 35 chalcogenide glasses and films at room temperature, it gave a median of about 0.75 of the measured value, and 0.6 to 1.15 for eight in ten. Most bulk selenides read about 0.7, as did Ge₂Sb₂Te₅, the best-measured film, while one laboratory's films and two Te-rich glasses mostly read high. It followed the changes among bulk Ge–Ga–Se glasses, but among like tellurides it did worse than assuming none. Other temperatures are unchecked, and many such glasses soften or crystallise below 600 K.", "at_300_k_w_per_m_k": 0.161, "along_x_y_and_z_at_300_k_w_per_m_k": [0.159, 0.149, 0.176], "by_temperature_w_per_m_k": {"100 K": 0.147, "150 K": 0.155, "200 K": 0.159, "250 K": 0.161, "300 K": 0.161, "400 K": 0.162, "500 K": 0.163, "600 K": 0.163}}, "run_times": ["r²SCAN+rVV10 relaxation, perturbation theory with a field and Allen–Feldman sums in our DFT code (104 atoms): 2,841 s on 16 vCPUs (AMD EPYC)."]}